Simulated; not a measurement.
{"formula": "Ba2TiSi2O8", "space_group": "P4bm", "property": "surface energy and band edges", "of": {"face": "(1 0 0)", "termination": "O, with Ba at 1.02 Å beneath it as cut"}, "method": {"name": "r²SCAN on a slab, with HSE06 for the band edges that are marked so", "program": "dft", "known_error": "In our tests on ten faces, ionisation energies were on average 0.4 eV off in HSE06 and 0.8 in r²SCAN, and up to 1.1 and 1.7 too low (MgO), and seven faces' affinities 0.3 and 0.4 eV off on average, and up to 0.9 and 1.2; the surface energy is untested."}, "notes": ["Those differ slightly, which adds to the error of any difference between the runs, and can by itself fail a check.", "The band edges are the crystal's own, and leave out the face's states in the gap.", "The cut isn't flat, but goes round some atoms.", "The cut breaks 17.9 Ba–O (2.66 to 3.36 Å) and 4.5 Ti–O (1.97 Å) bonds per nm², for the two new faces together.", "The slab is bare and stoichiometric. A learned potential (PET-OMat) chose its cut and starting positions, from which r²SCAN relaxed it, with its middle held. A reconstruction may have been missed.", "The remaining notes are on the crystal's structure and ground state.", "In a wide-gap oxide of Ti, V, Nb, Ta, Mo or W, the gap in r²SCAN is typically 0 to 15% below the measured edge of absorption, by our tests."], "caution": "Some of these results are doubtful; see the notes after them.", "values": {"surface_energy_J_per_m2": 1.04, "ionisation_energy_eV": 6.55, "electron_affinity_eV": 2.16, "ionisation_energy_hse06_eV": 7.35, "electron_affinity_hse06_eV": 1.5, "gap_at_face_eV": 3.59, "filled_surface_states_above_valence_top_eV": 0.64, "empty_surface_states_below_conduction_bottom_eV": 0.16, "tensile_surface_stress_averaged_over_directions_N_per_m": 1.8, "outer_atoms_move_out_from_slab_middle_A": {"O": -0.12}}, "structure": {"cell": {"a": 8.552, "c": 5.214}, "sites": [["Ba", "4c", 0.1731, 0.6731, 0], ["Ti", "2a", 0, 0, 0.4596], ["Si", "4c", 0.3719, 0.8719, 0.4831], ["O", "2a", 0, 0, 0.7833], ["O", "2b", 0.5, 0, 0.3673], ["O", "4c", 0.3736, 0.8736, 0.7884], ["O", "8d", 0.0772, 0.2073, 0.3518]], "relaxed_in": "r²SCAN", "starting_structure": "a measured one from the Crystallography Open Database", "slab": {"atoms": 78, "thickness_A": 25.7, "surface_cell": {"a": 5.21, "b": 8.55, "gamma": 90.0}}}, "ground_state": {"method": "r²SCAN", "program": "dft", "energy_above_hull_meV_per_atom": 0, "magnetic_order": "none"}, "notes_on_the_results": {"notes": ["The surface stress isn't converged with thickness: a thinner slab gives 1.4 N/m."]}, "run_times": {"this_property": ["The learned potential PET-OMat, first guess at the structure, which DFT may not use (26 atoms): 9 s on 4 vCPUs (AMD EPYC).", "The learned potential PET-OMat, screening and relaxations of candidate slabs, 6 runs: from 2.6 min (at most 128 atoms, 1 face) to 16 min (at most 128 atoms, 10 faces) on 16 vCPUs (AMD EPYC), summing to 40 min.", "r²SCAN single point, 12 runs: from 15 s (52 atoms, 6 k-points, cell with vacuum) to 16 min (130 atoms, 42 k-points, cell with vacuum) on 16 vCPUs (AMD EPYC), summing to 40 min.", "r²SCAN single point, 5 runs: from 21 s to 36 s (both of those: 26 atoms, 36 k-points) on 4 vCPUs (AMD EPYC), summing to 2.4 min.", "r²SCAN relaxation in a fixed cell, 3 runs (cell with vacuum): from 60 s (52 atoms, 8 k-points, 7 steps) to 3.4 min (104 atoms, 4 k-points, 12 steps) on 16 vCPUs (AMD EPYC), summing to 5.5 min.", "r²SCAN single point with band energies (78 atoms, 12 k-points, bands at 29 k-points, cell with vacuum): 2.5 min on 16 vCPUs (AMD EPYC).", "r²SCAN single point with band energies (26 atoms, 16 k-points, bands at 1 k-point): 16 s on 4 vCPUs (AMD EPYC).", "HSE06 single point with band energies (26 atoms, 16 k-points, bands at 5 k-points): 54 s on 16 vCPUs (AMD EPYC).", "HSE06 single point (52 atoms, 6 k-points, cell with vacuum): 11 min on 16 vCPUs (AMD EPYC).", "r²SCAN single point, 2 runs (78 atoms, cell with vacuum): 2.0 min (9 k-points) and 8.7 min (49 k-points) on 16 vCPUs (AMD EPYC).", "Together these used 29 vCPU-hours.", "These runs were for 5 cuts of its faces together."]}}